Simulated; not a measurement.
{"compound": "Sc(C13H28N3)3", "formula": "C39H84N9Sc", "g_per_mol": 724.1, "ligands_with_charges_guessed_from_their_bond_lengths": {"C13H28N3": "CC(C)N=C([N-]C(C)C)N(C(C)C)C(C)C, bound by 2 N in the start"}, "crystal": "This packing is hypothetical. The start is the measured structure of Ce(C13H28N3)3 (at 100 K, Qiao et al., 2018, doi:10.1021/jacs.7b13339; COD 4131937), with its Ce replaced by Sc. A real crystal of the compound, if there is one, may pack or join in another way, which would probably make it less volatile. As it's used here, it's in P2_1/c and is made of molecules, with 4 C39H84N9Sc in a primitive cell.", "method": "Plane-wave PAW DFT in VASP 6.6.1, at 520 eV, without spin–orbit coupling. rev-vdW-DF2 relaxed the crystal, with its cell and in its starting symmetry unless a mode at Γ proved clearly unstable, and the free molecule. r²SCAN-D4, r²SCAN+rVV10 and, in all but the dearest crystals, PBE0-D4 are single points on those structures. The compound is taken to stay this crystal and to evaporate whole: melting, other crystal forms, the loss of a ligand and decomposition weren't calculated, so a value doesn't show that it can be sublimed. Each molecule is in a cube that keeps it over 9 Å from its images, with a dipole correction. The crystal's k-mesh is 2×1×1 for its energies, in a primitive cell of 12.9×18.3×19.7 Å, and repeats over at least 10.5 Å for its relaxation. PBE0's exact exchange is cut off at 7 Å in both phases. No larger or smaller molecule was tried in the vapour. Its vibrations weren't calculated, so it has no vapour pressure, and the crystal's stability is untested.", "known_errors": ["In a check against measurements, rev-vdW-DF2 met our marks for enthalpies and temperatures, but missed our mark for changes between like compounds. They're mostly halides, carbonyls, cyclopentadienyls and β-diketonates, with no amide or alkoxide. Some vibrations, single points and gases' shapes were redone after its first scores.", "On 69 measured crystals the enthalpy's mean error was 13% in rev-vdW-DF2, 13% in r²SCAN-D4, 19% in r²SCAN+rVV10 and 11% in PBE0-D4, with biases of +8%, +3%, +17% and +3%. Part of that is the measurements', as two of one compound differ by 13% on average, in the 39 that have several. In rev-vdW-DF2 the change between 92 like pairs was off by 14 kJ/mol (81% of its mean size), with the right sign in 40 of the 53 changes of 10 kJ/mol or more.", "On 29, the kelvins at which a measured pressure is reached were off by 8%, 12%, 8% and 12%, in that order of methods, and the pressures by a mean 1.0, 1.6, 1.0 and 1.7 powers of ten. For the 16 metal-organics, hypothetical packings included, log10 of the calculated pressure over the measured one averaged +1.2, +1.9, +0.1 and +2.4, and 9 M(acac)3's entropies of sublimation were 12 to 20% too high, which r²SCAN+rVV10's high enthalpies offset.", "Hypothetical packings were off by 24% in 25 enthalpies and 15% in 6 temperatures, in rev-vdW-DF2. The worst temperature, ZrBr4's, was off by -44%.", "A second DFT program, our DFT code, repeated 44 early crystals' static energies on the same structures. It differed by a mean 1.5% in r²SCAN+rVV10, but was always lower in rev-vdW-DF2: by 4 to 7% for compounds with carbon, and by up to 18% for halides.", "In small crystals, 680 eV (six tested) or finer grids (five) moved the static energies by 0.6% at most. Another 3 Å on the least vacuum and the mesh's least repeat (eleven) moved them by up to 0.3%, or 2% in SbI3. A larger cell for the vibrations moved six crystals' entropies by up to 1.6%, and their lowest optical modes by up to 7%, but in 39 whose first cell had forces of over 0.04 eV/Å it moved the entropy by up to 6%, and in 17 of those a low mode by 10 to 58%. ", "For a random 30 early molecules of over 35 atoms, a longer search of the gas's shapes, from another seed, gained at most 0.6 kJ/mol (0.3% of the static energy). "], "spin": {"net_unpaired_electrons": "0", "about": "The lowest that was found in r²SCAN, for the molecule in its starting shape. It's held in both phases, with the crystal's molecules parallel.", "others_in_kJ_per_mol_above_it": {"2": 267}}, "sublimation": [{"change": "Sc(C13H28N3)3, crystal → Sc(C13H28N3)3, gas", "static_energy_kJ_per_mol": {"rev-vdW-DF2": 178.0, "r²SCAN-D4": 150.1, "r²SCAN+rVV10": 184.7, "PBE0-D4": 138.8, "range": "45.9 kJ/mol, 28% of their mean size"}, "enthalpy_at_298_K_kJ_per_mol_guessed_as_2RT_less": {"rev-vdW-DF2": 173.1, "r²SCAN-D4": 145.2, "r²SCAN+rVV10": 179.8, "PBE0-D4": 133.9, "range": "45.9 kJ/mol, 29% of their mean size"}}], "parts_of_the_first_static_energy_kJ_per_mol": {"parting_the_rigid_molecules_in_rev-vdW-DF2": 186.1, "their_relaxing_in_the_gas_in_rev-vdW-DF2": -8.1, "the_D4_term_of_r²SCAN-D4": 118.8, "the_D4_term_of_PBE0-D4": 176.8}, "in_rev-vdW-DF2": {"mean_bonds_Å": {"relaxed_crystal": {"Sc–N": 2.25}, "gas": {"Sc–N": 2.246}}, "crystal": {"density_g_per_cm3": 1.087, "short_contacts_between_molecules_Å": {"C···H": 2.7, "H···H": 2.15, "C···C": 3.51}, "space_group": "P2_1/c", "hall_symbol": "-P 2ybc", "cell_Å_and_degrees": [12.947, 19.73, 18.324, 90.0, 108.964, 90.0], "fractional_sites": "Sc 0.6573 0.8838 0.2964; N 0.8799 0.7508 0.4361; N 0.7844 0.0178 0.1787; N 0.3437 0.8860 0.2989; N 0.7657 0.7903 0.3097; N 0.7411 0.8391 0.4135; N 0.6710 0.9218 0.1850; N 0.7653 0.9729 0.2969; N 0.5208 0.9375 0.3194; N 0.4854 0.8399 0.2523; C 0.7456 0.6564 0.4135; C 0.9443 0.6308 0.4433; C 0.0723 0.7849 0.4498; C 0.0188 0.7664 0.5686; C 0.8186 0.0237 0.0502; C 0.9674 0.9857 0.1710; C 0.6757 0.1219 0.1247; C 0.8735 0.1350 0.2058; C 0.2583 0.9113 0.1584; C 0.1606 0.8361 0.2256; C 0.3387 0.8177 0.4129; C 0.2494 0.9327 0.3892; C 0.8870 0.8038 0.2317; C 0.7585 0.7054 0.2096; C 0.7926 0.9042 0.5352; C 0.6263 0.8300 0.4960; C 0.4898 0.9456 0.0918; C 0.6109 0.8571 0.0634; C 0.8393 0.0581 0.4000; C 0.9482 0.9555 0.3908; C 0.4903 0.0558 0.2759; C 0.5537 0.0281 0.4170; C 0.5053 0.7228 0.2968; C 0.4201 0.7483 0.1559; C 0.8612 0.6807 0.4564; C 0.9781 0.7876 0.4838; C 0.8434 0.9896 0.1292; C 0.7707 0.0909 0.1902; C 0.2407 0.8952 0.2350; C 0.3413 0.8888 0.3792; C 0.8301 0.7540 0.2703; C 0.7427 0.8388 0.4935; C 0.6079 0.9251 0.1029; C 0.8641 0.0072 0.3449; C 0.4848 0.0038 0.3366; C 0.4347 0.7729 0.2380; C 0.7949 0.7921 0.3868; C 0.7405 0.9715 0.2197; C 0.4479 0.8880 0.2890; H 0.6839 0.6909 0.4221; H 0.7334 0.6060 0.4353; H 0.7315 0.6520 0.3511; H 0.9372 0.6293 0.3817; H 0.9293 0.5793 0.4610; H 0.0288 0.6445 0.4767; H 0.1087 0.7339 0.4547; H 0.1375 0.8205 0.4809; H 0.0436 0.7992 0.3884; H 0.9552 0.7713 0.5961; H 0.0879 0.7990 0.6004; H 0.0487 0.7138 0.5758; H 0.7312 0.0214 0.0163; H 0.8642 0.9976 0.0172; H 0.8442 0.0771 0.0551; H 0.0053 0.0363 0.1823; H 0.0069 0.9576 0.1352; H 0.9848 0.9589 0.2264; H 0.6944 0.1256 0.0703; H 0.6585 0.1735 0.1406; H 0.6011 0.0913 0.1141; H 0.9426 0.1159 0.2542; H 0.8548 0.1867 0.2205; H 0.9002 0.1392 0.1548; H 0.3131 0.9551 0.1637; H 0.1789 0.9241 0.1153; H 0.2928 0.8681 0.1363; H 0.1912 0.7899 0.2058; H 0.0814 0.8493 0.1828; H 0.1455 0.8243 0.2799; H 0.2604 0.7919 0.3850; H 0.3506 0.8211 0.4753; H 0.4044 0.7860 0.4057; H 0.2517 0.9849 0.3685; H 0.2588 0.9353 0.4510; H 0.1678 0.9115 0.3596; H 0.8259 0.8353 0.1895; H 0.9360 0.7763 0.2020; H 0.9419 0.8379 0.2745; H 0.7193 0.6669 0.2353; H 0.8081 0.6790 0.1796; H 0.6938 0.7339 0.1663; H 0.8787 0.9103 0.5389; H 0.7888 0.9049 0.5945; H 0.7466 0.9482 0.5041; H 0.5733 0.8692 0.4598; H 0.6237 0.8347 0.5553; H 0.5932 0.7800 0.4735; H 0.4865 0.9960 0.1170; H 0.4525 0.9087 0.1207; H 0.4418 0.9474 0.0299; H 0.6950 0.8420 0.0689; H 0.5633 0.8597 0.0015; H 0.5751 0.8171 0.0897; H 0.7775 0.0956 0.3689; H 0.9142 0.0853 0.4332; H 0.8084 0.0315 0.4415; H 0.9125 0.9255 0.4273; H 0.0230 0.9805 0.4280; H 0.9709 0.9203 0.3519; H 0.4657 0.1063 0.2901; H 0.4358 0.0416 0.2180; H 0.5744 0.0589 0.2739; H 0.5532 0.9911 0.4618; H 0.5230 0.0770 0.4309; H 0.6388 0.0353 0.4188; H 0.4695 0.6716 0.2891; H 0.5869 0.7203 0.2906; H 0.5153 0.7397 0.3560; H 0.3725 0.7842 0.1117; H 0.3777 0.6989 0.1453; H 0.5003 0.7415 0.1479; H 0.8705 0.6793 0.5190; H 0.9531 0.8411 0.4819; H 0.8148 0.9366 0.1185; H 0.7461 0.0931 0.2425; H 0.2004 0.9406 0.2492; H 0.4190 0.9124 0.4137; H 0.8937 0.7241 0.3134; H 0.7922 0.7952 0.5240; H 0.6429 0.9643 0.0748; H 0.9013 0.0347 0.3073; H 0.3984 0.0006 0.3344; H 0.3537 0.7754 0.2458"}, "gas": {"Sc(C13H28N3)3": {"search": "The learned potential OrbMol-v2 relaxed 40 shaken starts, with any groups turned, and no other isomer tried. DFT relaxed the shape that it has in the crystal's start, and the potential's lowest. They ended within 0.3 kJ/mol.", "ligand_atoms_at_bonding_distance": "Sc has 6 N", "dipole_D": 0.93, "structure_Å": "Sc -0.087 0.039 0.008; N -0.295 -3.794 -1.450; N 3.136 2.202 -1.235; N -2.748 1.385 2.813; N -0.506 -1.377 -1.716; N -0.149 -2.170 0.356; N 0.758 1.740 -1.183; N 2.120 0.365 -0.024; N -0.514 0.807 2.050; N -2.144 0.873 0.505; C -2.776 -3.743 -1.611; C -1.460 -5.004 -3.341; C 1.892 -4.471 -2.457; C 0.784 -5.985 -0.772; C 3.696 3.804 -3.129; C 4.318 1.356 -3.273; C 3.656 4.209 0.169; C 5.515 2.603 -0.434; C -2.697 3.738 2.013; C -4.838 2.800 2.935; C -4.085 -0.541 3.681; C -2.925 0.997 5.312; C 0.907 -0.758 -3.637; C -1.596 -0.759 -3.832; C 0.926 -3.321 2.266; C -1.535 -2.834 2.265; C -0.439 3.812 -0.650; C -0.349 2.975 -3.015; C 3.761 -0.508 1.609; C 3.338 -1.702 -0.559; C 1.173 2.402 2.843; C 0.784 0.252 4.087; C -3.845 -0.674 -0.339; C -3.807 1.702 -1.114; C -1.498 -4.528 -1.880; C 0.965 -4.535 -1.231; C 3.332 2.382 -2.684; C 4.010 2.752 -0.184; C -3.303 2.737 2.990; C -2.886 0.396 3.904; C -0.390 -1.432 -3.170; C -0.325 -3.182 1.391; C 0.405 3.067 -1.685; C 3.392 -0.337 0.132; C 0.129 1.349 3.243; C -3.532 0.767 0.068; C -0.338 -2.461 -0.946; C 2.016 1.445 -0.819; C -1.813 1.050 1.790; H -2.836 -3.417 -0.563; H -3.646 -4.382 -1.824; H -2.845 -2.853 -2.251; H -1.470 -4.153 -4.039; H -2.344 -5.628 -3.550; H -0.568 -5.609 -3.552; H 1.492 -5.055 -3.299; H 2.888 -4.874 -2.205; H 2.020 -3.433 -2.792; H 0.155 -6.063 0.127; H 1.772 -6.403 -0.526; H 0.348 -6.620 -1.559; H 2.970 4.546 -2.769; H 3.704 3.844 -4.230; H 4.697 4.104 -2.785; H 5.354 1.553 -2.962; H 4.283 1.390 -4.374; H 4.047 0.337 -2.955; H 3.939 4.908 -0.631; H 4.187 4.513 1.087; H 2.576 4.307 0.352; H 5.799 1.558 -0.627; H 6.063 2.942 0.459; H 5.860 3.216 -1.280; H -1.599 3.724 2.051; H -3.038 4.751 2.274; H -3.007 3.533 0.980; H -5.213 2.538 1.934; H -5.175 3.822 3.171; H -5.302 2.120 3.663; H -5.042 -0.009 3.791; H -4.068 -1.366 4.413; H -4.051 -0.978 2.674; H -2.056 1.642 5.514; H -2.910 0.177 6.047; H -3.841 1.581 5.493; H 0.939 0.280 -3.273; H 0.974 -0.756 -4.738; H 1.788 -1.283 -3.239; H -2.542 -1.244 -3.549; H -1.507 -0.794 -4.930; H -1.655 0.298 -3.528; H 1.814 -3.589 1.674; H 0.779 -4.098 3.033; H 1.133 -2.370 2.780; H -1.392 -1.836 2.706; H -1.664 -3.566 3.079; H -2.459 -2.814 1.668; H 0.136 3.974 0.275; H -1.323 3.211 -0.398; H -0.767 4.793 -1.032; H 0.237 2.447 -3.783; H -0.587 3.982 -3.395; H -1.296 2.431 -2.879; H 3.794 0.458 2.135; H 4.748 -0.989 1.709; H 3.020 -1.145 2.114; H 2.497 -2.284 -0.155; H 4.272 -2.267 -0.400; H 3.184 -1.585 -1.641; H 1.702 2.792 3.728; H 0.697 3.248 2.324; H 1.907 1.953 2.157; H 0.058 -0.518 4.391; H 1.233 0.678 4.999; H 1.583 -0.241 3.513; H -4.878 -0.770 -0.714; H -3.148 -0.987 -1.130; H -3.720 -1.359 0.513; H -3.603 2.754 -0.866; H -4.859 1.622 -1.433; H -3.170 1.426 -1.970; H -1.559 -5.439 -1.250; H 1.481 -4.004 -0.416; H 2.350 2.149 -3.125; H 3.772 2.155 0.711; H -3.006 3.077 4.003; H -1.980 -0.229 3.848; H -0.355 -2.490 -3.485; H -0.526 -4.157 0.908; H 1.327 3.652 -1.845; H 4.188 0.246 -0.361; H -0.639 1.853 3.862; H -4.194 1.045 0.907"}}}, "run_times": ["r²SCAN single point on a molecule, to choose its spin, in VASP, 2 runs (133 atoms): 185 to 618 s each on 32 vCPUs (AMD EPYC).", "rev-vdW-DF2 relaxation of a crystal and its cell in VASP, 2 runs (532 atoms): 9,113 to 11,084 s each on 32 vCPUs (AMD EPYC, Intel Xeon).", "single points on a crystal, up to r²SCAN+rVV10, in VASP (532 atoms): 3,192 s on 32 vCPUs (AMD EPYC).", "single points on a crystal, up to PBE0, in VASP (532 atoms): 29,432 s on 32 vCPUs (Intel Xeon).", "rev-vdW-DF2 single point on a molecule in its crystal's shape, in VASP (133 atoms): 296 s on 32 vCPUs (AMD EPYC).", "a search of a molecule's shapes, with the learned potential OrbMol-v2 (133 atoms): 1,035 s on 8 vCPUs (AMD EPYC).", "rev-vdW-DF2 relaxation of a molecule in VASP, 2 runs (133 atoms): 3,105 to 14,640 s each on 32 vCPUs (Intel Xeon).", "single points on a molecule, up to r²SCAN+rVV10, in VASP (133 atoms): 846 s on 32 vCPUs (AMD EPYC).", "single points on a molecule, up to PBE0, in VASP (133 atoms): 3,715 s on 32 vCPUs (Intel Xeon)."]}